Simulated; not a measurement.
{"formula": "BaMgTe2", "space_group": "Pnma", "property": "point defect", "of": {"defect": "interstitial Te"}, "method": {"name": "r²SCAN+rVV10 supercell at one k-point, searched from several starting structures in PBEsol, corrected for its size, and set against HSE06's band edges", "program": "VASP 6.6.1, with our DFT code for the band edges and the permittivity, and pydefect 0.10.1 for the correction"}, "notes": ["Charges from 0 to −2 were calculated, in a supercell of 64 atoms whose images lie 12.2 Å apart. There, at one mean-value k-point, away from Γ, VASP relaxed nine defect structures with PBEsol, and then, with r²SCAN+rVV10, the best at each charge that the defect held. A relaxation stops, often at its first step in the second functional, once it is predicted to gain under 4 meV more in the first or 8 meV in the second, and that gain is counted. One that runs out of steps may have up to 50 meV left. The size correction (after Kumagai and Oba) uses a static permittivity of 11 to 25 by axis.", "The remaining notes are on the crystal's structure and ground state.", "The gap in r²SCAN+rVV10 is typically 20 to 30% too narrow, by our tests.", "With spin–orbit coupling a gap in r²SCAN+rVV10 is usually too narrow, so it needn't be nearer the real one than the gap without."], "caution": "Some of these results are doubtful; see the notes after them.", "structure": {"cell": {"a": 8.009, "b": 4.632, "c": 14.987}, "sites": [["Ba", "4c", 0.1248, 0.25, 0.1408], ["Mg", "4c", 0.4112, 0.25, 0.8927], ["Te", "4c", 0.1259, 0.25, 0.7535], ["Te", "4c", 0.2201, 0.25, 0.4765]], "relaxed_in": "r²SCAN+rVV10", "starting_structure": "a calculated one from the Alexandria database"}, "values": {"host_band_gap_eV": 1.95, "stable_charges": [0, -1, -2], "further_charges_may_be_stable": true, "transition_levels": [{"charges": "0/-1", "above_valence_band_eV": 1.63, "below_conduction_band_eV": 0.32}, {"charges": "-1/-2", "above_valence_band_eV": 1.7, "below_conduction_band_eV": 0.25}], "formation_energy_with_fermi_level_at_valence_band_top_eV": {"0": 1.15, "-1": 2.77, "-2": 4.47}, "formation_energy_with_fermi_level_in_mid_gap_eV": 1.15, "growth_for_these_energies": {"favours_the_defect": "most", "chemical_potentials_from_elements_at_0_K_eV": {"Te": -0.09}, "in_equilibrium_with": ["the phases into which the crystal would decompose, in its place", "solid MgTe from the Materials Project", "solid MgTe₂ from the Materials Project"]}, "opposite_growth": {"chemical_potentials_from_elements_at_0_K_eV": {"Te": -2.06}, "in_equilibrium_with": ["the phases into which the crystal would decompose, in its place", "elemental Mg", "solid MgTe from the Materials Project"], "adds_to_formation_energy_eV": 1.97}, "unpaired_electrons": {"0": 0, "-1": 1, "-2": 0}, "capture_of_a_carrier": {"charge_before": -1, "captures": "hole", "zero_phonon_line_eV": 1.63, "relaxation_energy_eV": 0.68, "mean_phonon_energy_meV": 17, "huang_rhys_factor": 40.7, "classical_barrier_to_nonradiative_capture_eV": 0.33, "emission_peak_if_radiative_eV": 0.95, "emission_width_at_300_K_eV": 0.45}}, "ground_state": {"method": "r²SCAN+rVV10", "program": "our DFT code", "energy_above_hull_meV_per_atom": 37, "magnetic_order": "none"}, "notes_on_the_results": {"notes": ["Aligned by the mean electrostatic potential, HSE06's valence-band top lies 0.27 eV below r²SCAN+rVV10's, and its conduction-band bottom 0.14 eV above r²SCAN+rVV10's, whose gap is 1.55 eV with the supercell's settings. These values leave out spin–orbit coupling, which narrows the ground state's gap by 0.12 eV. Unless it is said below, a deep level stays put while those edges move, so its depth changes by that edge's shift.", "At a charge of −2, it has 3 Mg at 2.66 to 2.92 Å and 2 Ba at 3.26 Å, and one Te atom has moved 1.1 Å away from it. At a charge of −1, with one unpaired electron and 77% of the atoms' spin on two Te, it has 2 Te at 3.08 to 3.71 Å, 1 Mg at 3.11 Å and 3 Ba at 3.19 to 3.42 Å, and one Te atom has moved 1.4 Å away from it. At a charge of 0, it has 1 Te at 2.76 Å and 2 Ba at 3.27 Å, and one Te atom has moved 1.0 Å away from it.", "These energies put the crystal 37 meV per atom above its competing phases of other formulas, so it is taken as level with them, which narrows the chemical potentials' range or fixes them. From its element at 0 K, whatever else that would form, it costs 0.09 eV less.", "At a charge of −1 the defect can capture a hole from the valence-band top, which frees 1.63 eV. The atoms then move, by 8.4 amu^½ Å in mass-weighted distance, and give 0.68 eV to phonons, so the emission peaks at 0.95 eV. Of that relaxation, 0.15 eV is the correction for the cell's size, mostly for the ions' polarisation beyond it. The motion and its forces are only those within the cell. By the forces that set off that motion, the phonons' mean energy is 17 meV, and so the Huang–Rhys factor is 41. That makes the band 0.25 eV wide at half its height in the cold, and 0.45 eV at 300 K. The two states' parabolas cross 0.33 eV up, which is the classical barrier to capture without light. Any error in HSE06's gap passes into these energies. Stiff modes rule the phonons' mean energy, so the Huang–Rhys factor is a lower bound. The hole is taken from its band's edge, though by this method it first traps itself in this crystal, by 0.23 eV, which would lower the zero-phonon line by as much. In our tests in GaN, this method's emission peaks were 0.15 to 0.9 eV too low.", "No run was made at a positive charge, since the search stops where PBEsol shows no level of the defect's own for more holes, so such a state isn't ruled out. That near the conduction-band bottom, and at so high a charge, (−1/−2) may not lie in the gap at all, given the error of the correction for the cell's size.", "The charge −1 is stable by only 0.04 eV, which is within this method's error, so it may not be stable at all. Each charge's spin was chosen at a k-point that splits degenerate levels, and in PBEsol unless another came close there, so a higher one may be the true one. Only its likeliest places were calculated, so a lower one may have been missed. Only the nearest neighbours are listed, so longer bonds may be left out."], "on_the_method": {"known_error": "This sort of defect wasn't checked systematically, but donors' levels deeper than 0.1 eV were 0.4 eV from measured ones on average, and anion vacancies' 0.6 eV; formation energies were 0.5 eV off for Schottky and Frenkel pairs, nearly all in halides, and a like calculation of neutral oxygen vacancies was 0.8 eV off."}}, "run_times": {"this_property": ["Our DFT code, r²SCAN single point, 2 runs (16 atoms): 25 s (24 k-points) and 34 s (72 k-points) on 4 vCPUs (Intel Xeon).", "Our DFT code, r²SCAN single point with band energies (16 atoms, 24 k-points, bands at 86 k-points): 40 s on 4 vCPUs (Intel Xeon 6975P-C).", "Our DFT code, r²SCAN single point with band energies (16 atoms, 24 k-points, bands at 7 k-points): 5 s on 16 vCPUs (AMD EPYC).", "Our DFT code, HSE06 single point (16 atoms, 30 k-points): 90 s on 32 vCPUs (AMD EPYC).", "Our DFT code, r²SCAN single point with band energies (16 atoms, 32 k-points, bands at 4 k-points): 21 s on 4 vCPUs (AMD EPYC).", "Our DFT code, r²SCAN DFPT Γ-point phonons, permittivity and Born charges with their ground state (16 atoms, 30 k-points, further k-points of its own for the field's response): 86 s on 16 vCPUs (AMD EPYC).", "pydefect, finite-size charge corrections, 14 runs: 2 to 4 s each on 4 vCPUs, summing to 39 s.", "Its runs, timed or not, include those on the perfect crystal, and any on an element, but not those behind its hull of competing phases."]}}